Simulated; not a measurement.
{"formula": "Y2O3", "space_group": "Pnma", "property": "point defect", "of": {"defect": "Zr on Y's site", "site": ["Y", "4c", 0.2594, 0.25, 0.9492]}, "method": {"name": "r²SCAN supercell at one k-point, searched from several starting structures in PBEsol, corrected for its size, and set against HSE06's band edges", "program": "VASP 6.6.1, with our DFT code for the band edges and the permittivity, and pydefect 0.10.1 for the correction", "known_error": "Twenty donors' levels were 0.15 eV from measured ones on average, but the seven deeper than 0.1 eV were 0.4 off and the worst 1.4; formation energies were 0.5 eV off for Schottky and Frenkel pairs, nearly all in halides, and a like calculation of neutral oxygen vacancies was 0.8 eV off."}, "notes": ["Charges from +1 to −1 were calculated, in a supercell of 120 atoms whose images lie 11.6 Å apart. There, at one mean-value k-point, away from Γ, VASP relaxed eleven defect structures with PBEsol, and then, with r²SCAN, the best at each charge that the defect held. A relaxation stops, often at its first step in the second functional, once it is predicted to gain under 4 meV more in the first or 8 meV in the second, and that gain is counted. One that runs out of steps may have up to 50 meV left. The size correction (after Kumagai and Oba) uses a static permittivity of 20 to 31 by axis. Of two sites it is on the one that is lowest at a charge of +1, by 0.67 eV in PBEsol. Its other charges were started only there, and on another site its levels may differ.", "The remaining notes are on the crystal's structure and ground state.", "The gap in r²SCAN is typically 20 to 30% too narrow, by our tests."], "caution": "Some of these results are doubtful; see the notes after them.", "values": {"host_band_gap_eV": 4.28, "stable_charges": [1, 0], "further_charges_may_be_stable": true, "transition_levels": [{"charges": "+1/0", "above_valence_band_eV": null, "below_conduction_band_eV": null}], "formation_energy_with_fermi_level_at_valence_band_top_eV": {"+1": -3.56, "0": null}, "formation_energy_with_fermi_level_in_mid_gap_eV": -1.43, "growth_for_these_energies": {"favours_the_defect": "most", "chemical_potentials_from_elements_at_0_K_eV": {"Zr": -0.08, "Y": -0.65}, "in_equilibrium_with": ["solid Zr₃O from the Materials Project", "solid Y₄Zr₃O₁₂ from the Materials Project"]}, "unpaired_electrons": {"+1": 0, "0": 1}}, "structure": {"cell": {"a": 5.975, "b": 3.315, "c": 12.926}, "sites": [["Y", "4c", 0.1822, 0.25, 0.198], ["Y", "4c", 0.2594, 0.25, 0.9492], ["O", "4c", 0.0255, 0.25, 0.3916], ["O", "4c", 0.1287, 0.25, 0.7806], ["O", "4c", 0.3614, 0.25, 0.5631]], "relaxed_in": "r²SCAN", "starting_structure": "a calculated one from the Materials Cloud three-dimensional crystals database, as copied in the data set Massive Atomic Diversity"}, "ground_state": {"method": "r²SCAN", "program": "our DFT code", "energy_above_hull_meV_per_atom": 101, "magnetic_order": "none"}, "notes_on_the_results": {"notes": ["Aligned by the mean electrostatic potential, HSE06's valence-band top lies 0.76 eV below r²SCAN's, and its conduction-band bottom 0.21 eV above r²SCAN's, whose gap is 3.30 eV with the supercell's settings. Unless it is said below, a deep level stays put while those edges move, so its depth changes by that edge's shift.", "It isn't known whether the defect can turn negative.", "At a charge of +1, it has 7 O at 2.10 to 2.63 Å, where Y had 7 O at 2.23 to 2.60 Å. At a charge of 0 the defect has the localised electron. 32% of its orbital is on one Zr, with 28% in all on two Y nearby. The Zr's 7 bonds to O, of 2.10 to 2.63 Å, change by between −0.02 and +0.15 Å.", "The following capture's numbers are only for information, and aren't settled, since the energy of one of its two charges isn't. At a charge of 0 the defect can capture a hole from the valence-band top, which frees 4.11 eV. The atoms then move, by 1.7 amu^½ Å in mass-weighted distance, and give 0.79 eV to phonons, so the emission peaks at 3.31 eV. Of that relaxation, 0.30 eV is the correction for the cell's size, mostly for the ions' polarisation beyond it. The motion and its forces are only those within the cell. By the forces that set off that motion, the phonons' mean energy is 60 meV, and so the Huang–Rhys factor is 13. That makes the band 0.51 eV wide at half its height in the cold, and 0.57 eV at 300 K. The two states' parabolas cross 3.5 eV up, which is the classical barrier to capture without light. Any error in HSE06's gap passes into these energies.", "Where Zr has a partly filled d or f shell, its levels are less sure, since r²SCAN misplaces such a shell. At a charge of −1 the extra electrons spread widely from each of the search's usual starting structures that settled in PBEsol, whose conduction band lies too low. So four distorted starting structures were relaxed again at a k-point where that band lies 0.44 eV higher. None gave a settled structure with those electrons localised in the gap. A DX centre isn't ruled out.", "At a charge of 0 the electron is loosely trapped. In our tests such ones came out up to 1.1 eV deeper than in HSE06, so that charge's energy and levels aren't settled.", "These numbers aren't settled, and are only for information. With the Fermi level at the valence-band top, the formation energy came out at 0.54 eV at a charge of 0. A localised carrier's energy is from an orbital of the distorted cell without it, and moves with its band edge from r²SCAN to HSE06. Counted from the valence-band top, the runs put the level (+1/0) at 4.11 eV.", "O₂ is taken as no richer than at 1000 K and 1 bar, and all else is at 0 K. With the Fermi level less than 3.56 eV above the valence-band top its energy is below zero, so it would form until it had pushed the Fermi level back.", "Only the nearest neighbours are listed, so longer bonds may be left out. HSE06 often makes so wide a gap too narrow, by a few tenths of an eV or, in the widest, by over 2 eV, so levels may lie further from one edge or both than is given, and one just inside the true gap may be missed. The edges' error also passes into the formation energies of charged states, and of those with a shallow or localised carrier.", "The remaining notes are on the crystal's structure and ground state.", "The crystal lies 101 meV per atom above another structure of this formula, a measured one (COD 1513300) in space group Ia-3."]}, "run_times": {"this_property": ["Our DFT code, r²SCAN single point (20 atoms, 36 k-points): 11 s on 4 vCPUs (AMD EPYC).", "Our DFT code, HSE06 single point with band energies (20 atoms, 24 k-points, bands at 2 k-points): 54 s on 16 vCPUs (AMD EPYC).", "Our DFT code, r²SCAN single point with band energies (20 atoms, 135 k-points, bands at 4 k-points): 18 s on 4 vCPUs (AMD EPYC).", "Our DFT code, r²SCAN DFPT Γ-point phonons, permittivity and Born charges with their ground state (20 atoms, 36 k-points, further k-points of its own for the field's response): 48 s on 16 vCPUs (AMD EPYC).", "pydefect, finite-size charge corrections, 17 runs: 2 to 6 s each on 4 vCPUs (AMD EPYC), summing to 45 s.", "Its runs, timed or not, include those on the perfect crystal, and any on an element, but not those behind its hull of competing phases."]}}